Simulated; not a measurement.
{"case": "Mo in place of Ni at the interface of NiSi₀.₅Ge₀.₅(010) on Si₀.₅Ge₀.₅(001)", "method": "The results below are calculated by density functional theory, and not measured. Each follows the name of its functional. The learned potential PET-MAD relaxed 55 starting structures. From its lowest, r²SCAN in our DFT code (PAW, 500 eV, Gaussian smearing of 0.1 eV) relaxed 9 to 0.02 eV/Å on a shifted 3×3 k-mesh, and gave the listed sites' values on 5×5. The slab has a dipole correction. Its two ends are held, at the distance that PET-MAD's relaxation or else the clean cell gave, unless r²SCAN's stress across it was over 0.3 GPa and so reset that. HSE06, also in our DFT code, ran on the whole cell at r²SCAN's structures. Its value is its difference from r²SCAN on 3×3, added to r²SCAN's. Taking that on 2×2 instead moves the energies and shifts that are given by up to 0.02 eV. For 2 of HSE06's sites our DFT code warned that a state with a gap or unpaired electrons might lie lower, which wasn't pursued. Band edges are the bulk crystal's in the same functional, placed in the cell by the potential at its atoms. For the lower density, only each region's lowest site, and any undistorted rival of a distorted one, were relaxed again by r²SCAN in a wider cell, with spin where they had it and values on 3×3. The meshes leave a change of under about 0.03 eV between the densities unresolved. A site has spin only where a moment is given. Nothing has spin–orbit coupling.", "check_against_measurements": "This method failed its check against measurements: r²SCAN missed 14 segregation and partition energies at silicides and germanides by 0.46 eV (root mean square), against 0.28 eV for guessing zero, though nearly all of those rest on one study each and about half weren't at equilibrium. Its shifts at the lowest site missed 22 measured changes in the effective barrier, mostly at unknown densities of dopant, by 0.26 eV, against 0.29 eV for guessing no change, and had the right sign for only 11 of the 15 that were 0.1 eV or more. No measurement tested the segregation energy from the semiconductor's interior, which site is lowest, the barriers themselves, or any value in HSE06 or at the lower density.", "numerical_checks": "In 24 cases at contacts, r²SCAN single points in VASP came within 0.08 eV of our DFT code's for one segregation energy each and any shift, and a finer k-mesh moved those by up to 0.04 eV. A longer search found no lower site for that energy but for a form of Se in Si that only a dense sheet can take. A slab thinner by a fifth moved four dopants' energies at one contact by up to 0.07 eV from the semiconductor's interior and 0.13 eV from the metal's.", "limits": "This is one ordered interface at 0 K, with one dopant atom in each cell. It has no steps, dislocations, vacancies, clusters or second phases, which can dominate a real sample, and nothing tests whether so much of the dopant would dissolve.", "interface": "Calculated figures here are r²SCAN's, unless another method is named. NiSi₀.₅Ge₀.₅ (MnP type, with a = 5.21, b = 3.38 and c = 5.72 Å before straining) is laid with its (010) face on Si₀.₅Ge₀.₅(001), and its [1 0 0] direction along the semiconductor's [1 0 0]. The semiconductor has r²SCAN's own lattice, and the contact is strained to fit it, by +6.4% along that direction and −3.0% across it. This orientation was picked because it fits a small cell, and needn't be the one in which a real film grows. The SiGe is an ordered stand-in for the random alloy, in which every atom has two Si and two Ge neighbours. The contact's Si and Ge are ordered too. The Si₀.₅Ge₀.₅ ends in a plane of 2 Ge and 2 Si. The next plane has 2 Si, and the one over it 4 Ni, 2 Si and 2 Ge. At the interface, 2 Si lie off the contact's own sites, and are counted with it. The bonds from the semiconductor to the contact, up to 1.2 times the sum of the covalent radii, are 4 Si–Ni of 2.39 to 2.43 Å, 2 Ge–Si of 2.46 Å, 2 Ge–Ni of 2.46 Å and 2 Si–Si of 2.36 to 2.37 Å. The slab has 29 Å of the semiconductor under 16 Å of the contact. The contact's far face is held on the strained crystal's sites, and is bare. Hydrogen closes every bond of the semiconductor's far face. The learned potential PET-MAD searched over where each crystal ends and how the two lie, with single atoms of Ni and Si added or removed, and r²SCAN relaxed 10 of its lowest structures. The lowest of those was taken. Short anneals with that potential then found no lower arrangement of the same atoms. The search may have missed a lower structure, and kept only abrupt ones, so any mixing or further reaction of the two crystals is left out. The structure wasn't compared with a measured one.", "definitions": "The segregation energy is that of the cell with Mo on the lowest site found at the interface, less that with it on the lowest found in one side's interior, both in place of Ni. It is negative where the dopant prefers the interface, which reaches from about 3.8 Å under the boundary to 4.1 Å over it. The boundary is the height at which Si₀.₅Ge₀.₅, below, meets NiSi₀.₅Ge₀.₅. The energies in sites count from that lowest site at the interface. Every cell is neutral and has one dopant, so in an interior too the dopants form a sheet. Its carriers can pass to the other side, 1 to 2 nm away, so that reference isn't a bulk crystal's at a set Fermi level. The shift is the doped cell's barrier for electrons less the clean cell's, from the electrostatic potential at the deep atoms of each side, so that it includes any band bending in the first 1 to 2 nm. The barrier for holes changes by as much the other way. A barrier lies between the Fermi level and a band edge of bulk Si₀.₅Ge₀.₅, and is negative where the Fermi level is in that band. It wasn't tried in place of Si or Ge or as an interstitial, where it may lie lower.", "dopant_density_in_1e14_per_cm2": 1.62, "segregation_energy_eV": {"from the interior of NiSi₀.₅Ge₀.₅": {"r2SCAN": -0.31, "HSE06": -0.3}}, "electron_barrier_shift_eV": {"r2SCAN": 0.01, "HSE06": 0.04}, "lowest_site_at_the_interface": {"relaxed_in": "r2SCAN", "place": "the second atomic layer of NiSi₀.₅Ge₀.₅", "sort": "in place of Ni", "height_over_the_boundary_A": 1.4, "neighbours": "3 Si at 2.37 to 2.59 Å, 3 Ge at 2.38 to 2.60 Å and 3 Ni at 2.81 to 3.08 Å", "replaces_atom": 96}, "barriers_eV": {"r2SCAN": {"clean": {"for electrons": 0.54, "for holes": 0.06}, "doped": {"for electrons": 0.55, "for holes": 0.05}}, "HSE06": {"clean": {"for electrons": 0.73, "for holes": 0.19}, "doped": {"for electrons": 0.77, "for holes": 0.15}}}, "at_a_lower_density_in_r2SCAN": {"dopant_density_in_1e14_per_cm2": 0.81, "segregation_energy_eV": {"from the interior of NiSi₀.₅Ge₀.₅": -0.21}, "electron_barrier_shift_eV": 0.01, "neighbours_at_the_interface": "3 Si at 2.37 to 2.56 Å, 3 Ge at 2.39 to 2.59 Å and 3 Ni at 2.81 to 3.03 Å"}, "sites": [{"relaxed_in": "r2SCAN", "place": "the second atomic layer of NiSi₀.₅Ge₀.₅", "sort": "in place of Ni", "height_over_the_boundary_A": 1.2, "neighbours": "5 Si at 2.46 to 2.96 Å, 3 Ge at 2.53 to 2.71 Å and 3 Ni at 2.79 to 2.97 Å", "replaces_atom": 99, "moved_off_that_site_A": 0.7, "counts_as_the_interface": true, "energy_eV": {"r2SCAN": 0.49}, "electron_barrier_shift_eV": {"r2SCAN": -0.09}}, {"relaxed_in": "r2SCAN", "place": "the second atomic layer of NiSi₀.₅Ge₀.₅", "sort": "in place of Ni", "height_over_the_boundary_A": 1.4, "neighbours": "3 Si at 2.37 to 2.59 Å, 3 Ge at 2.38 to 2.60 Å and 3 Ni at 2.81 to 3.08 Å", "replaces_atom": 96, "counts_as_the_interface": true, "energy_eV": {"r2SCAN": 0.0, "HSE06": 0.0}, "electron_barrier_shift_eV": {"r2SCAN": 0.01, "HSE06": 0.04}}, {"relaxed_in": "r2SCAN", "place": "the third atomic layer of NiSi₀.₅Ge₀.₅", "sort": "in place of Ni", "height_over_the_boundary_A": 3.4, "neighbours": "4 Si at 2.45 to 2.92 Å, 3 Ge at 2.49 to 2.62 Å and 4 Ni at 2.61 to 3.01 Å", "replaces_atom": 97, "counts_as_the_interface": true, "energy_eV": {"r2SCAN": 0.19}, "electron_barrier_shift_eV": {"r2SCAN": 0.09}}, {"relaxed_in": "r2SCAN", "place": "the third atomic layer of NiSi₀.₅Ge₀.₅", "sort": "in place of Ni", "height_over_the_boundary_A": 3.4, "neighbours": "3 Ge at 2.42 to 2.52 Å, 3 Si at 2.42 to 2.49 Å and 5 Ni at 2.65 to 3.12 Å", "replaces_atom": 98, "counts_as_the_interface": true, "energy_eV": {"r2SCAN": 0.24}, "electron_barrier_shift_eV": {"r2SCAN": 0.05}}, {"relaxed_in": "r2SCAN", "place": "the interior of NiSi₀.₅Ge₀.₅", "sort": "in place of Ni", "height_over_the_boundary_A": 8.2, "neighbours": "3 Ge at 2.42 to 2.53 Å, 3 Si at 2.45 to 2.47 Å and 5 Ni at 2.71 to 3.16 Å", "replaces_atom": 131, "counts_as_the_interface": false, "energy_eV": {"r2SCAN": 0.31, "HSE06": 0.3}}, {"relaxed_in": "r2SCAN", "place": "the interior of NiSi₀.₅Ge₀.₅", "sort": "in place of Ni", "height_over_the_boundary_A": 9.9, "neighbours": "3 Si at 2.40 to 2.50 Å, 3 Ge at 2.50 to 2.58 Å and 4 Ni at 2.62 to 3.05 Å", "replaces_atom": 132, "counts_as_the_interface": false, "energy_eV": {"r2SCAN": 0.39}}], "change_in_an_electrons_potential_energy": {"about": "In r²SCAN, with the dopant on that lowest site: the median over the other atoms in slices of 4 Å, against the deep atoms of Si₀.₅Ge₀.₅.", "height_over_the_boundary_A": [-29, -25, -22, -19, -14, -10, -6, -2, 2, 6, 10, 14, 16], "eV": [0.0, 0.0, 0.0, 0.0, 0.0, 0.0, 0.0, 0.02, 0.05, 0.03, -0.01, -0.01, -0.01]}, "structures": {"about": "Cartesian positions in Å, both relaxed in r²SCAN. The doped one has the lowest site at the interface, and began from PET-MAD's relaxed structure. Atoms count from 1.", "cell": [[5.5488, 5.5488, 0.0], [-5.5488, 5.5488, 0.0], [0.0, 0.0, 60.2938]], "boundary_z": 37.36, "held_atoms": [1, 2, 3, 5, 17, 18, 19, 21, 33, 34, 35, 36, 37, 38, 39, 40, 147, 148, 149, 150, 151, 152, 153, 154, 171, 172, 173, 174, 175, 176, 177, 178], "clean": ["Si -1.590 3.885 7.855", "Ge 1.138 6.714 7.809", "Si -0.009 8.303 9.163", "Si -1.347 6.919 10.535", "Ge -2.717 5.565 9.111", "Ge -4.166 4.169 10.511", "Si -0.037 11.057 11.913", "Si -1.368 9.674 13.301", "Ge -2.756 8.297 11.906", "Ge 1.344 1.359 13.294", "Si -0.036 2.744 14.689", "Si 4.181 6.907 16.076", "Ge 2.797 5.523 14.682", "Ge 1.349 4.136 16.073", "Si -0.036 5.521 17.464", "Ge -2.752 2.748 17.463", "Si -1.590 9.435 7.854", "Ge 1.139 1.164 7.810", "Si -0.009 2.753 9.164", "Si -1.348 1.370 10.536", "Ge 2.831 5.565 9.110", "Ge 1.383 4.169 10.510", "Si -0.037 5.508 11.912", "Si -1.368 4.126 13.301", "Ge 2.793 8.297 11.907", "Ge 1.344 6.908 13.294", "Si -0.036 8.292 14.689", "Si -1.368 6.907 16.076", "Ge -2.752 5.523 14.682", "Ge 1.349 9.684 16.073", "Si 5.512 5.521 17.464", "Ge -2.752 8.297 17.463", "H -2.657 2.882 7.624", "H -1.137 4.275 6.495", "H 0.102 5.608 7.579", "H 1.543 7.179 6.412", "H -2.655 8.431 7.624", "H -1.137 9.824 6.493", "H -5.445 5.607 7.578", "H 1.546 1.631 6.413", "Si -1.367 4.136 18.853", "Ge 1.347 6.911 18.852", "Si -0.037 8.299 20.242", "Si -1.368 6.912 21.629", "Ge -2.753 5.524 20.241", "Ge 1.348 9.687 21.631", "Si 5.511 5.527 23.019", "Si -1.368 9.689 24.408", "Ge -2.752 8.299 23.020", "Ge 1.347 1.365 24.409", "Si -0.036 2.755 25.797", "Si -1.370 1.367 27.179", "Ge 2.793 5.524 25.797", "Ge 1.348 4.139 27.194", "Si -0.043 5.535 28.571", "Ge -2.749 2.747 28.579", "Si -1.367 9.684 18.853", "Ge 1.347 1.362 18.852", "Si -0.037 2.750 20.242", "Si -1.368 1.363 21.629", "Ge 2.796 5.524 20.241", "Ge 1.348 4.138 21.631", "Si -0.038 5.527 23.019", "Si -1.368 4.140 24.408", "Ge -2.752 2.750 23.020", "Ge 1.347 6.914 24.409", "Si -0.036 8.304 25.797", "Si -1.370 6.916 27.179", "Ge -2.756 5.525 25.797", "Ge 1.348 9.688 27.194", "Si 5.505 5.535 28.571", "Ge -2.749 8.296 28.579", "Si -1.367 4.146 29.961", "Ge 1.342 6.914 29.967", "Si -0.027 8.324 31.353", "Si -1.376 6.922 32.689", "Ge -2.772 5.510 31.353", "Ge 1.355 9.680 32.797", "Si 5.473 5.579 34.106", "Si -1.346 9.719 35.506", "Ge -2.712 8.254 34.162", "Ge 1.330 1.344 35.553", "Ge 2.514 5.207 36.939", "Si -1.367 9.695 29.961", "Ge 1.342 1.365 29.967", "Si -0.027 2.775 31.354", "Si -1.376 1.373 32.690", "Ge 2.777 5.510 31.353", "Ge 1.355 4.131 32.797", "Si -0.076 5.579 34.106", "Si -1.345 4.170 35.506", "Ge -2.712 2.705 34.162", "Ge 1.329 6.893 35.553", "Si 0.126 8.510 36.950", "Ge -3.035 5.207 36.939", "Ni 1.538 3.788 38.689", "Ni -1.284 6.700 40.695", "Ni 1.530 6.017 40.665", "Ni -1.062 8.659 39.070", "Si -2.990 7.413 39.230", "Ge 3.211 4.427 40.534", "Si 0.555 8.156 40.624", "Ge -0.123 5.308 39.091", "Ni 1.555 3.832 42.319", "Ni -1.299 6.717 43.904", "Ni 1.560 6.010 43.958", "Ni -1.167 8.699 42.245", "Si -2.988 7.287 42.316", "Ge 3.292 4.428 43.939", "Si 0.515 8.112 43.940", "Ge -0.180 5.383 42.304", "Ni 1.538 9.337 38.689", "Ni 4.265 6.700 40.695", "Ni -4.019 6.016 40.665", "Ni -1.062 3.110 39.070", "Si 2.559 7.413 39.230", "Ge -2.337 4.427 40.534", "Si 0.555 2.607 40.624", "Ge -0.123 10.857 39.092", "Ni 1.555 9.380 42.319", "Ni 4.250 6.717 43.904", "Ni -3.989 6.010 43.958", "Ni -1.167 3.150 42.245", "Si 2.561 7.287 42.317", "Ge -2.257 4.428 43.939", "Si 0.515 2.564 43.940", "Ge 5.369 5.383 42.304", "Si 0.126 2.961 36.950", "Si -1.284 6.764 37.699", "Si 4.265 6.764 37.699", "Ni 1.523 3.834 45.580", "Ni -1.302 6.710 47.252", "Ni 1.559 6.010 47.202", "Ni -1.153 8.676 45.592", "Si -2.967 7.288 45.583", "Ge 3.282 4.439 47.228", "Si 0.526 8.109 47.226", "Ge -0.205 5.415 45.582", "Ni 1.542 3.829 48.861", "Ni -1.299 6.710 50.478", "Ni 1.558 6.006 50.496", "Ni -1.157 8.685 48.873", "Si -2.993 7.278 48.860", "Ge 3.280 4.440 50.534", "Si 0.532 8.105 50.523", "Ge -0.179 5.393 48.862", "Ni 1.543 3.827 52.151", "Ni -1.289 6.707 53.794", "Ni 1.575 6.005 53.794", "Ni -1.142 8.674 52.151", "Si -2.969 7.275 52.151", "Ge 3.293 4.431 53.794", "Si 0.537 8.106 53.794", "Ge -0.176 5.402 52.151", "Ni 1.523 9.382 45.580", "Ni 4.247 6.710 47.252", "Ni -3.990 6.010 47.202", "Ni -1.153 3.127 45.592", "Si 2.582 7.288 45.583", "Ge -2.267 4.439 47.228", "Si 0.526 2.560 47.226", "Ge 5.344 5.415 45.582", "Ni 1.542 9.377 48.861", "Ni 4.250 6.710 50.478", "Ni -3.991 6.006 50.496", "Ni -1.157 3.136 48.873", "Si 2.555 7.278 48.860", "Ge -2.269 4.440 50.534", "Si 0.532 2.556 50.523", "Ge 5.370 5.393 48.862", "Ni 1.543 9.376 52.151", "Ni 4.260 6.707 53.794", "Ni -3.974 6.005 53.794", "Ni -1.142 3.126 52.151", "Si 2.580 7.275 52.151", "Ge -2.255 4.431 53.794", "Si 0.537 2.557 53.794", "Ge 5.373 5.402 52.151"], "doped": ["Si -1.590 3.885 7.717", "Ge 1.138 6.714 7.672", "Si -0.009 8.303 9.026", "Si -1.344 6.917 10.399", "Ge -2.717 5.565 8.974", "Ge -4.163 4.167 10.374", "Si -0.032 11.055 11.777", "Si -1.361 9.671 13.167", "Ge -2.751 8.295 11.771", "Ge 1.351 1.356 13.160", "Si -0.027 2.740 14.556", "Si 4.192 6.902 15.944", "Ge 2.806 5.520 14.549", "Ge 1.361 4.130 15.941", "Si -0.023 5.517 17.333", "Ge -2.739 2.744 17.333", "Si -1.590 9.435 7.716", "Ge 1.139 1.164 7.672", "Si -0.009 2.753 9.026", "Si -1.345 1.367 10.399", "Ge 2.831 5.565 8.972", "Ge 1.386 4.167 10.374", "Si -0.032 5.507 11.777", "Si -1.361 4.122 13.166", "Ge 2.798 8.295 11.771", "Ge 1.351 6.904 13.160", "Si -0.027 8.289 14.556", "Si -1.357 6.902 15.944", "Ge -2.743 5.519 14.549", "Ge 1.361 9.679 15.941", "Si 5.526 5.517 17.333", "Ge -2.739 8.293 17.332", "H -2.657 2.882 7.487", "H -1.137 4.275 6.358", "H 0.102 5.608 7.442", "H 1.543 7.179 6.274", "H -2.655 8.431 7.486", "H -1.137 9.824 6.356", "H -5.445 5.607 7.441", "H 1.546 1.631 6.276", "Si -1.352 4.129 18.724", "Ge 1.363 6.904 18.722", "Si -0.019 8.293 20.113", "Si -1.348 6.905 21.503", "Ge -2.735 5.519 20.112", "Ge 1.368 9.679 21.502", "Si 5.534 5.519 22.892", "Si -1.342 9.681 24.284", "Ge -2.730 8.292 22.895", "Ge 1.371 1.355 24.284", "Si -0.010 2.747 25.671", "Si -1.340 1.360 27.058", "Ge 2.822 5.520 25.672", "Ge 1.377 4.131 27.063", "Si -0.009 5.523 28.447", "Ge -2.717 2.738 28.463", "Si -1.352 9.678 18.723", "Ge 1.363 1.356 18.722", "Si -0.019 2.744 20.114", "Si -1.348 1.356 21.503", "Ge 2.814 5.518 20.113", "Ge 1.368 4.130 21.505", "Si -0.016 5.520 22.893", "Si -1.345 4.132 24.283", "Ge -2.731 2.745 22.893", "Ge 1.371 6.907 24.283", "Si -0.009 8.296 25.676", "Si -1.342 6.906 27.059", "Ge -2.729 5.516 25.675", "Ge 1.377 9.678 27.075", "Si 5.537 5.528 28.453", "Ge -2.721 8.292 28.452", "Si -1.328 4.136 29.843", "Ge 1.376 6.897 29.848", "Si 0.007 8.313 31.225", "Si -1.332 6.918 32.583", "Ge -2.724 5.517 31.224", "Ge 1.397 9.681 32.639", "Si 5.534 5.553 33.978", "Si -1.265 9.689 35.388", "Ge -2.675 8.238 34.069", "Ge 1.367 1.305 35.459", "Ge 2.665 5.344 36.761", "Si -1.338 9.685 29.839", "Ge 1.375 1.364 29.845", "Si 0.006 2.761 31.245", "Si -1.344 1.359 32.586", "Ge 2.812 5.495 31.243", "Ge 1.390 4.115 32.692", "Si -0.038 5.565 34.005", "Si -1.315 4.142 35.387", "Ge -2.693 2.725 34.020", "Ge 1.360 6.928 35.415", "Si 0.130 8.453 36.892", "Ge -2.994 5.136 36.865", "Mo 1.594 4.007 38.715", "Ni -1.378 6.714 40.707", "Ni 1.534 5.984 40.706", "Ni -1.021 8.668 39.055", "Si -3.070 7.431 39.280", "Ge 3.353 4.466 40.574", "Si 0.560 8.095 40.635", "Ge -0.345 5.335 39.119", "Ni 1.522 3.834 42.255", "Ni -1.310 6.716 43.934", "Ni 1.548 6.004 43.914", "Ni -1.138 8.691 42.269", "Si -2.987 7.314 42.342", "Ge 3.270 4.428 43.913", "Si 0.513 8.105 43.941", "Ge -0.236 5.385 42.296", "Ni 1.587 9.185 38.611", "Ni 4.303 6.697 40.652", "Ni -4.027 6.011 40.733", "Ni -1.213 3.080 38.986", "Si 2.521 7.148 39.075", "Ge -2.407 4.363 40.548", "Si 0.460 2.630 40.589", "Ge 0.014 10.834 39.035", "Ni 1.541 9.375 42.325", "Ni 4.242 6.713 43.934", "Ni -3.997 6.015 43.957", "Ni -1.192 3.142 42.272", "Si 2.567 7.277 42.281", "Ge -2.272 4.427 43.947", "Si 0.509 2.575 43.914", "Ge 5.350 5.394 42.312", "Si 0.202 3.005 36.835", "Si -1.425 6.840 37.666", "Si 4.442 6.771 37.629", "Ni 1.529 3.830 45.571", "Ni -1.296 6.706 47.233", "Ni 1.549 6.012 47.219", "Ni -1.174 8.682 45.587", "Si -2.987 7.281 45.591", "Ge 3.271 4.441 47.226", "Si 0.521 8.113 47.223", "Ge -0.192 5.402 45.576", "Ni 1.538 3.828 48.867", "Ni -1.303 6.710 50.485", "Ni 1.559 6.004 50.497", "Ni -1.158 8.683 48.866", "Si -2.985 7.281 48.856", "Ge 3.282 4.437 50.532", "Si 0.525 8.102 50.525", "Ge -0.187 5.396 48.865", "Ni 1.543 3.827 52.151", "Ni -1.289 6.707 53.794", "Ni 1.575 6.005 53.794", "Ni -1.142 8.674 52.151", "Si -2.969 7.275 52.151", "Ge 3.293 4.431 53.794", "Si 0.537 8.106 53.794", "Ge -0.176 5.402 52.151", "Ni 1.513 9.381 45.575", "Ni 4.234 6.712 47.242", "Ni -3.992 6.006 47.223", "Ni -1.158 3.125 45.594", "Si 2.560 7.278 45.573", "Ge -2.273 4.436 47.220", "Si 0.525 2.559 47.222", "Ge 5.342 5.411 45.591", "Ni 1.536 9.377 48.871", "Ni 4.248 6.710 50.481", "Ni -3.991 6.008 50.486", "Ni -1.159 3.136 48.863", "Si 2.556 7.281 48.864", "Ge -2.267 4.438 50.530", "Si 0.525 2.557 50.525", "Ge 5.356 5.395 48.859", "Ni 1.543 9.376 52.151", "Ni 4.260 6.707 53.794", "Ni -3.974 6.005 53.794", "Ni -1.142 3.126 52.151", "Si 2.580 7.275 52.151", "Ge -2.255 4.431 53.794", "Si 0.537 2.557 53.794", "Ge 5.373 5.402 52.151"]}, "run_times": ["r²SCAN relaxation in our DFT code, 12 runs (178 atoms): 387 to 860 s each on 16 vCPUs (AMD EPYC).", "search of the dopant's sites with the learned potential PET-MAD (178 atoms): 424 s on 16 vCPUs (AMD EPYC).", "r²SCAN single point in our DFT code, 13 runs (178 atoms): 109 to 666 s each on 16 vCPUs (AMD EPYC).", "HSE06 single point in our DFT code, 3 runs (178 atoms): 729 to 891 s each on 60 vCPUs (Intel Xeon).", "HSE06 single point in our DFT code, 3 runs (178 atoms): 235 to 321 s each on 32 vCPUs (AMD EPYC).", "r²SCAN relaxation in our DFT code, 6 runs (356 atoms): 300 to 879 s each on 32 vCPUs (AMD EPYC).", "r²SCAN single point in our DFT code, 3 runs (356 atoms): 447 to 743 s each on 32 vCPUs (AMD EPYC).", "r²SCAN band edges of a bulk crystal in our DFT code, 2 runs (4 atoms): 8 to 9 s each on 16 vCPUs (AMD EPYC).", "HSE06 band edges of a bulk crystal in our DFT code (4 atoms): 20 s on 16 vCPUs (AMD EPYC)."]}